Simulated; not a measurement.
{"material": "Ta(110) on ZrN(110) (rock salt structure)", "family": "metal films on conducting carbides and nitrides", "design": {"metal": "Ta(110)", "substrate": "ZrN(110)"}, "interface": "Ta(110) on ZrN(110) (rock salt structure)", "metal_structure": "bcc", "model": "A clean film on a clean face, at 0 K. It is strained to a common cell with at least six of its atoms to a layer, and never to a smaller one or a multiple of that, even where the two lattices match, so it usually meets the face at many different sites. The work of adhesion is the work to part them, or twice the metal's surface energy if that is less. The contact angle follows from it by the Young–Dupré equation.", "method": "r²SCAN+rVV10 with PAW at 450 eV, in the DFT code. The learned potential PET-MAD searched for the face's reconstruction and the film's placing, and DFT relaxed the lowest that it found, with the ceramic's lower half held and the film's outer layers rigid. There is no dipole correction. Each material's crystal and surface energy, and an insulator's band edges, were calculated once beforehand, and aren't among this design's timed runs.", "check_against_measurements": {"summary": "The work of adhesion was compared with published wetting, mostly read at second hand (Samsonov 1980, Xiao 1996, Nicholas 1998, Frage 2002, and others). Nearly all is of liquid drops, whose works were divided by 0.78, the median ratio of the liquids' measured tensions to the calculated surface energies. Only six pairs on these crystals were scored, too few for a verdict. Changes between Ag, Cu, Co and Ni on TiN were 0.89 J/m² off, against 1.68 for predicting none. The one change of substrate was 2.7 J/m² off, against a single doubtful angle for Co on ZrN, so the least change is supported only for a change of metal. On TiN and TiC, Ag, Cu, Co and Sn came out 0.5 to 1.2 J/m² too high. Pairs that reacted in the laboratory or were disputed were left out, though some are allowed here, such as Co on TiC. The angle was not scored, and the height is unchecked. Those six are all on the rock salt structure. Two that were found later, Cu on Mo₂C and Ag on Ti₂SnC, were missed by 0.1 and 0.2 J/m². The second was calculated to wet fully, so its value is just twice silver's surface energy. The other structures are unchecked, as are films of Sb, Bi and compounds.", "properties": {"work of adhesion": {"bar": "missed, with an error in a change of 1.30 J/m² where at most 0.45 was allowed, on 4 independent changes where 8 were needed", "least_change_taken_as_resolved": "1.5 J/m²"}}}, "caution": "Some of these results are doubtful; see the notes after them.", "work_of_adhesion_J_per_m2": 4.09, "work_to_part_J_per_m2": 4.09, "work_to_part_before_sides_relax_J_per_m2": 5.07, "work_to_part_by_PET_MAD_J_per_m2": 3.67, "given_back_as_sides_relax_J_per_m2": {"film": 0.91, "ceramic": 0.08}, "contact_angle_degrees": 65, "metal_surface_energy_J_per_m2": 2.86, "ceramic_surface_energy_mean_of_both_faces_J_per_m2": 3.06, "first_layer_above_highest_ceramic_atom_angstrom": 2.31, "first_layer_to_nearest_ceramic_atom": {"Ta–Zr": {"least_angstrom": 3.01, "mean_angstrom": 3.03, "film_atoms": 6, "film_atoms_near_the_least": 6, "near_means_within_angstrom": 0.35}, "Ta–N": {"least_angstrom": 2.05, "mean_angstrom": 2.92, "film_atoms": 6, "film_atoms_near_the_least": 3, "near_means_within_angstrom": 0.35}}, "in_the_top_angstrom_of_a_cell_of_the_bare_face": "1 N and 1 Zr", "area_angstrom2": 44.4, "film_principal_strains": [-0.0179, -0.0179], "angle_as_laid_between_film_shortest_in_plane_bond_and_face_shortest_repeat_degrees": 15.8, "k_mesh": [5, 3, 1], "structure_relaxed_by_PET_MAD": {"cell_angstrom": [[3.237, 4.577, 0.0], [-6.473, 4.577, 0.0], [0.0, 0.0, 28.556]], "elements": ["Zr", "Zr", "Zr", "N", "N", "N", "Zr", "Zr", "Zr", "N", "N", "N", "Zr", "Zr", "Zr", "N", "N", "N", "Zr", "Zr", "Zr", "N", "N", "N", "Zr", "Zr", "Zr", "N", "N", "N", "Zr", "Zr", "Zr", "N", "N", "N", "Ta", "Ta", "Ta", "Ta", "Ta", "Ta", "Ta", "Ta", "Ta", "Ta", "Ta", "Ta", "Ta", "Ta", "Ta", "Ta", "Ta", "Ta", "Ta", "Ta", "Ta", "Ta", "Ta", "Ta"], "positions_angstrom": [[-1.617, 6.868, 5.529], [1.619, 2.29, 5.529], [-1.617, 2.29, 5.529], [-1.617, 4.578, 5.5], [-4.854, 4.578, 5.5], [1.619, 4.578, 5.5], [-3.235, 4.578, 6.931], [-6.472, 4.578, 6.931], [0.001, 4.578, 6.931], [-3.236, 6.867, 6.994], [0.001, 2.29, 6.994], [-3.236, 2.29, 6.994], [-1.618, 6.866, 8.634], [1.618, 2.289, 8.634], [-1.618, 2.289, 8.634], [-1.618, 4.577, 8.634], [-4.855, 4.577, 8.634], [1.618, 4.577, 8.634], [-3.24, 4.579, 10.264], [-0.001, 0.0, 10.263], [-0.003, 4.578, 10.253], [-3.236, 6.866, 10.28], [0.006, 2.288, 10.273], [-3.244, 2.29, 10.274], [-1.628, 6.867, 11.944], [-4.853, 6.863, 11.939], [-1.624, 2.29, 11.918], [-1.63, 4.577, 11.903], [-4.854, 4.575, 11.926], [1.626, 4.574, 11.899], [-3.231, 4.581, 13.488], [-0.01, -0.009, 13.48], [0.001, 4.581, 13.423], [-3.236, 6.864, 13.497], [-0.006, 2.299, 13.446], [-3.232, 2.273, 13.457], [-0.096, 6.755, 15.512], [1.486, 9.032, 16.104], [-1.607, 9.177, 16.086], [-4.748, 9.25, 16.089], [-3.224, 6.882, 15.6], [-3.174, 11.536, 15.486], [0.033, 4.632, 18.307], [1.656, 6.914, 18.252], [-0.971, 7.659, 18.292], [-3.619, 8.457, 18.411], [0.496, 10.026, 18.407], [-2.134, 10.838, 18.259], [-0.487, 6.179, 20.726], [1.132, 8.468, 20.726], [-1.566, 9.23, 20.726], [-4.263, 9.993, 20.726], [-3.184, 6.942, 20.726], [-2.644, 12.282, 20.726], [0.053, 4.653, 23.056], [1.671, 6.942, 23.056], [-1.026, 7.705, 23.056], [-3.723, 8.468, 23.056], [0.592, 9.993, 23.056], [-2.105, 10.756, 23.056]]}, "structure_relaxed_by_DFT": {"cell_angstrom": [[3.237, 4.577, 0.0], [-6.473, 4.577, 0.0], [0.0, 0.0, 28.556]], "elements": ["Zr", "Zr", "Zr", "N", "N", "N", "Zr", "Zr", "Zr", "N", "N", "N", "Zr", "Zr", "Zr", "N", "N", "N", "Zr", "Zr", "Zr", "N", "N", "N", "Zr", "Zr", "Zr", "N", "N", "N", "Zr", "Zr", "Zr", "N", "N", "N", "Ta", "Ta", "Ta", "Ta", "Ta", "Ta", "Ta", "Ta", "Ta", "Ta", "Ta", "Ta", "Ta", "Ta", "Ta", "Ta", "Ta", "Ta", "Ta", "Ta", "Ta", "Ta", "Ta", "Ta"], "positions_angstrom": [[-1.617, 6.868, 5.529], [1.619, 2.29, 5.529], [-1.617, 2.29, 5.529], [-1.617, 4.578, 5.5], [-4.854, 4.578, 5.5], [1.619, 4.578, 5.5], [-3.235, 4.578, 6.931], [-6.472, 4.578, 6.931], [0.001, 4.578, 6.931], [-3.236, 6.867, 6.994], [0.001, 2.29, 6.994], [-3.236, 2.29, 6.994], [-1.618, 6.866, 8.634], [1.618, 2.289, 8.634], [-1.618, 2.289, 8.634], [-1.618, 4.577, 8.634], [-4.855, 4.577, 8.634], [1.618, 4.577, 8.634], [-3.235, 4.576, 10.27], [-0.004, -0.008, 10.27], [-0.001, 4.573, 10.277], [-3.238, 6.861, 10.263], [-0.0, 2.282, 10.261], [-3.241, 2.287, 10.261], [-1.627, 6.854, 11.911], [-4.852, 6.861, 11.907], [-1.625, 2.279, 11.899], [-1.636, 4.568, 11.891], [-4.853, 4.569, 11.907], [1.629, 4.57, 11.886], [-3.234, 4.572, 13.454], [-0.006, -0.019, 13.443], [0.002, 4.57, 13.41], [-3.237, 6.855, 13.44], [0.004, 2.282, 13.39], [-3.253, 2.273, 13.408], [-0.154, 6.758, 15.468], [1.501, 8.975, 16.059], [-1.614, 9.167, 16.032], [-4.784, 9.265, 16.036], [-3.232, 6.871, 15.549], [-3.146, 11.502, 15.433], [0.031, 4.625, 18.267], [1.657, 6.913, 18.179], [-0.972, 7.663, 18.234], [-3.623, 8.459, 18.33], [0.51, 10.041, 18.319], [-2.123, 10.846, 18.192], [-0.487, 6.18, 20.602], [1.131, 8.469, 20.602], [-1.566, 9.232, 20.602], [-4.263, 9.994, 20.602], [-3.184, 6.943, 20.602], [-2.645, 12.283, 20.602], [0.052, 4.654, 22.932], [1.671, 6.943, 22.932], [-1.026, 7.706, 22.932], [-3.724, 8.469, 22.932], [0.592, 9.994, 22.932], [-2.105, 10.757, 22.932]]}, "notes_on_the_results": {"warnings": ["The first layer's atoms have moved sideways against one another by 0.6 Å in rms, so that layer has turned or rearranged under the rest of the film, and the results are for that structure. In PET-MAD this placing takes 3.67 J/m² to part, against a median of 3.67 for all 16."]}, "run_times": ["search of a film's placings with PET-MAD (60 atoms): 39 s on 16 vCPUs (Intel Xeon).", "r²SCAN+rVV10 relaxation of a slab, 5 runs (24 to 60 atoms): 33 to 357 s each on 16 vCPUs (AMD EPYC, Intel Xeon)."]}